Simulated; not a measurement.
{"formula": "Fe2MnAl", "space_group": "P4mm", "property": "optical response and colour of a metal", "method": {"name": "r²SCAN", "program": "dft", "known_error": "In our tests on 21 metals, its reflectance near 633 nm missed the measured one by 4 percentage points in the median, but by 19 to 28 in copper, TiN and AuAl₂, and in an earlier test by 38 in VN."}, "notes": ["The spectrum is that of independent particles, without local fields or spin–orbit coupling. The free electrons' damping isn't calculated, but taken as 0.1 eV. The transitions between bands are smeared by 0.1 eV, and their lifetimes, which would smooth peaks and dips, are left out.", "A reflectance is a flat surface's at normal incidence, and the colour is that of its mirror reflection in daylight. They and ε are means over polarisations. The film is free-standing and has that mean ε, and the sunlight is AM1.5G. The sphere is far smaller than the wavelength, and a value for a range is a mean over photon energy.", "These are the figures of the magnetic order that is given, and can change much with that order. The plasma energy and colour can be far off if the moments are false.", "The lowest plasmon is taken as the first energy at which ε₁ rises through zero with an ε₂ under 2, or under 5 if that zero is sharp. The strongest peak of energy loss can lie far higher. Over 8 eV ε₁ often grazes zero, so the plasmon can be many eV wide, and another zero could have counted. Its energy hasn't been tested against measurement.", "The remaining notes are on the crystal's structure and ground state.", "r²SCAN puts the magnetic metals Cr, Fe and Co too low in energy beside many of their compounds, so one that has been made can seem unstable, most of all where that element is among its competing phases.", "r²SCAN can give a metal moments that are too large, or that the real one lacks, and can choose the wrong order."], "caution": "The crystal's structure or ground state is in some doubt; see the notes after the results.", "values": {"unscreened_plasma_energy_of_free_electrons_eV": 4.92, "polarisation_of_plasmon_and_onset": "none, as they are those of the mean ε", "lowest_plasmon_eV": 16.68, "interband_onset_eV": null, "reflectance_percent": {"450 nm": 53, "550 nm": 55, "633 nm": 54, "650 nm": 54}, "permittivity_at_633_nm": {"ε1": 0.22, "ε2": 21}, "interband_ε2": {"0.5 eV": 31, "0.75 eV": 50, "1 eV": 34, "1.25 eV": 28, "1.5 eV": 22, "2 eV": 21, "3 eV": 13, "5 eV": 6.8}, "colour_CIELAB": {"L*": 79, "a*": -1, "b*": 2, "C*": 2}, "sunlight_absorbed_by_an_opaque_piece_percent": 40, "daylight_through_a_10_nm_film_percent": 23, "width_of_hyperbolic_range_eV": 0.0, "absorption_of_a_small_sphere_in_water_um2_per_um3": {"400 to 700 nm": 16, "700 to 1350 nm": 5.6}, "mean_interband_ε2_from_800_to_2500_nm": 35}, "structure": {"cell": {"a": 2.992, "c": 5.7}, "sites": [["Fe", "1a", 0, 0, 0], ["Fe", "1b", 0.5, 0.5, 0.2207], ["Mn", "1a", 0, 0, 0.4742], ["Al", "1b", 0.5, 0.5, 0.7486]], "relaxed_in": "r²SCAN", "starting_structure": "a calculated one from the Alexandria database"}, "ground_state": {"method": "r²SCAN", "program": "dft", "energy_above_hull_meV_per_atom": 51, "magnetic_order": "ferromagnetic"}, "notes_on_the_results": {"notes": ["The mean ε₁ first rises through zero at 1.89 eV, but with an ε₂ of 20 that is too damped to count as a plasmon. The lowest zero that is sharp, or has little loss, is the plasmon at 16.68 eV.", "Up to 8 eV, the mean ε₂ of the transitions between bands has a local peak of 57 at 0.7 eV. It is already over 1 at 0.3 eV, the lowest energy that is looked at, so no onset is given. A clear window, in which it stays under 1 just above the plasmon, is looked for only where the plasmon lies under 5 eV.", "At 633 nm, by axis, ε is −1.6 + 21i across c and 3.9 + 20i along c. Depending on the polarisation, it reflects 56% across c and 51% along c, a contrast of 5 points.", "The absorption of a small sphere of it in water has no strong, clear peak between 0.5 and 5 eV, but rises to 72 μm² per μm³ by 5 eV. The sphere's plasmon needs ε₁ near −3.5 and a small ε₂.", "From 6.76 eV to 7.57 eV, ε₁ is negative for one polarisation and positive for another, and that is the widest of several such stretches. But to count as hyperbolic it has to be larger in size than ε₂ in both, and no such range is 0.05 eV wide. Within that stretch it comes nearest at 6.92 eV, where ε is −0.82 + 6.6i across c and 1.2 + 6.5i along c.", "The remaining notes are on the crystal's structure and ground state.", "Another structure of this formula, one from the Materials Project in space group F-43m, lies 37 meV per atom below the crystal."]}, "run_times": {"this_property": ["r²SCAN single point with independent-particle optics (4 atoms, 3,872 k-points, 968-point k-mesh for the optics, 63 bands, k·p interpolation between the k-points, spin-polarised): 2.4 min on 4 vCPUs (Intel Xeon)."]}}